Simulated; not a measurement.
{"formula": "IrAsSe", "space_group": "P2_13", "property": "elastic stiffness", "method": {"name": "r²SCAN, from the stresses under strains of about 1% with the atoms relaxed, at 0 K", "program": "dft", "known_error": "In our tests of r²SCAN on semiconductors and insulators without moments, the bulk modulus was typically 6% from the measured one (167 crystals), and the shear modulus 4%, mostly too high (57)."}, "notes": ["The constants are the independent ones, in Voigt's notation.", "The first three moduli are a polycrystal's, as Hill's means of Reuss's and Voigt's bounds, and they give the sound speeds and the Debye temperature. The hydrostatic bulk modulus is a single crystal's, in the limit of zero pressure. The minimum conductivity is Cahill's estimate of what vibrations alone would carry in the same solid fully disordered, at high temperature, and isn't the crystal's.", "An elastically stable crystal can still have unstable vibrations.", "The values leave out spin–orbit coupling.", "The remaining notes are on the crystal's structure and ground state.", "The gap in r²SCAN is typically 20 to 30% too narrow, by our tests."], "values": {"bulk_modulus_GPa": 168, "shear_modulus_GPa": 111, "young_modulus_GPa": 272, "poisson_ratio": 0.23, "elastically_stable": true, "elastic_constants_GPa": {"C11": 360, "C12": 71.3, "C44": 92.7}, "density_g_per_cm3": 10.8, "hydrostatic_bulk_modulus_GPa": 168, "bulk_modulus_bounds_GPa": [168, 168], "shear_modulus_bounds_GPa": [108, 113], "universal_anisotropy_index": 0.24, "bulk_over_shear_modulus": 1.51, "young_moduli_along_x_y_z_GPa": [337, 337, 337], "linear_compressibilities_along_x_y_z_per_TPa": [1.99, 1.99, 1.99], "longitudinal_sound_speed_km_per_s": 5.41, "transverse_sound_speed_km_per_s": 3.2, "mean_sound_speed_km_per_s": 3.55, "debye_temperature_K": 405, "minimum_lattice_thermal_conductivity_W_per_m_K": 0.97}, "measured": ["Measured on IrAsSe (pyrite type, Pa-3): density 10.97 g/cm³ (298 K, X-ray density).", "Measured on IrAsSe (pyrite-type derivative): density 10.97 g/cm³ (298 K, X-ray density)."], "structure": {"cell": {"a": 5.972}, "sites": [["Ir", "4a", 0.005, 0.005, 0.005], ["As", "4a", 0.6193, 0.6193, 0.6193], ["Se", "4a", 0.3831, 0.3831, 0.3831]], "relaxed_in": "r²SCAN", "starting_structure": "a calculated one from the Materials Project"}, "ground_state": {"method": "r²SCAN", "program": "dft", "energy_above_hull_meV_per_atom": 8, "magnetic_order": "none"}, "notes_on_the_results": {"notes": ["The remaining notes are on the crystal's structure and ground state.", "The crystal lies 8 meV per atom above another structure of this formula, one from OQMD in space group Pca2_1."]}, "run_times": {"this_property": ["r²SCAN relaxation in a fixed cell for the elastic constants, 2 runs (12 atoms, 5×5×5 k-mesh, 4 steps): 17 to 19 s each on 16 vCPUs (AMD EPYC)."]}}